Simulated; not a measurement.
{"formula": "RbEuI3", "space_group": "Cmcm", "property": "phonon spectrum", "method": {"name": "harmonic phonons by finite displacements in r²SCAN+rVV10", "program": "The DFT code for the forces and phonopy 4.13 for the interpolation, with our own scripts for the force constants and sums", "known_error": "In our tests of r²SCAN on magnetic insulators, mostly with a U, the highest optical frequency at Γ, without any longitudinal shift, was typically 1% from the measured one and at worst 35% (17 crystals), and the entropy, which lacks the spins' part, up to 22% too low (4)."}, "notes": ["The force constants are from frozen waves at 6 distinct wavevectors, on a superlattice that is at least 9 Å across.", "The LO–TO splitting is from Born charges and ε∞ found by perturbation theory with PBEsol+U, on the crystal as relaxed in PBEsol+U, with a U of 8.8 eV on Eu, so the longitudinal modes and the highest frequency are less sure than the rest.", "The optical frequencies at Γ are without the shift of the longitudinal modes.", "On a superlattice under 10 Å across the displacements may be off by 5% or more, since it has few of the long waves on which they rest.", "The sums over the modes are given whether or not the crystal survives to each temperature, and leave out anharmonicity, thermal expansion and the spins' part.", "An instability between the calculated wavevectors could be missed, as could a weak one to a uniform strain.", "The Debye temperature is that of a Debye spectrum with the same mean frequency, and can lie far from the usual one, which rests on the sound waves.", "The dispersion's lines are in the reciprocal axes of the conventional cell, and run from Γ up to the wave that doubles the primitive cell. A point with * is interpolated, which is least sure for the lowest branches, and can make a real mode imaginary. At ζ = 0 the longitudinal modes have their shift for that direction. On a superlattice under 10 Å across, a low mode with * can be off by half or more, as one was in our test of HfVGe.", "Wavevectors q are in the reciprocal axes of the conventional cell. After ≡ comes the shortest equivalent one.", "The values leave out spin–orbit coupling.", "The remaining notes are on the crystal's structure and ground state.", "r²SCAN can make the volume of a compound of divalent Eu 5% too small.", "r²SCAN puts europium's filled 4f states too high, so the real gap may be much wider than r²SCAN's.", "With spin–orbit coupling a gap in r²SCAN+rVV10 is usually too narrow, so it needn't be nearer the real one than the gap without.", "r²SCAN+rVV10 can choose the wrong magnetic order, or give one to a crystal that really has none."], "caution": "The crystal's structure or ground state is in some doubt; see the notes after the results.", "values": {"has_imaginary_modes": false, "highest_frequency_cm-1": 141, "optical_frequencies_at_gamma_cm-1": [24, 27, 34, 38, 40, 41, 43, 44, 47, 48, 64, 64, 66, 73, 78, 79, 79, 83, 88, 90, 95, 96, 107, 107, 110, 111, 123], "highest_longitudinal_frequency_at_gamma_cm-1": 141, "frequencies_at_zone_boundary_cm-1": {"q = (1, 0, 0) ≡ (0, 1, 0)": [14, 21, 27, 29, 30, 30, 32, 33, 34, 37, 47, 52, 52, 55, 64, 69, 72, 73, 80, 82, 82, 84, 97, 98, 99, 106, 108, 115, 123, 124], "q = (0, 0, 1/2)": [15, 15, 17, 17, 31, 31, 37, 37, 40, 40, 46, 46, 66, 66, 69, 69, 74, 74, 80, 80, 81, 81, 90, 90, 96, 96, 109, 109, 132, 132], "q = (1, 0, 1/2) ≡ (0, 1, 1/2)": [15, 15, 25, 25, 29, 29, 34, 34, 41, 41, 51, 51, 61, 61, 66, 66, 71, 71, 79, 79, 82, 82, 90, 90, 98, 98, 119, 119, 125, 125], "q = (1/2, 1/2, 0)": [28, 30, 31, 37, 38, 40, 41, 42, 46, 48, 50, 54, 54, 56, 59, 73, 74, 75, 76, 85, 88, 88, 91, 99, 99, 102, 106, 110, 112, 122], "q = (1/2, 1/2, 1/2)": [30, 30, 34, 34, 39, 39, 43, 43, 47, 47, 53, 53, 56, 56, 70, 70, 74, 74, 76, 76, 87, 87, 89, 89, 99, 99, 111, 111, 121, 121]}, "dispersion_cm-1": {"(ζ, 0, 0)": {"ζ = 0": [0, 0, 0, 24, 27, 34, 39, 40, 41, 43, 44, 47, 48, 64, 64, 66, 74, 78, 79, 79, 83, 88, 90, 95, 107, 107, 110, 111, 123, 124], "ζ = 1/2*": [28, 30, 34, 35, 38, 39, 42, 43, 44, 48, 50, 50, 55, 58, 59, 73, 74, 75, 77, 85, 86, 88, 91, 99, 99, 102, 106, 110, 112, 122], "ζ = 1": [14, 21, 27, 29, 30, 30, 32, 33, 34, 37, 47, 52, 52, 55, 64, 69, 72, 73, 80, 82, 82, 84, 97, 98, 99, 106, 108, 115, 123, 124]}, "(0, ζ, 0)": {"ζ = 0": [0, 0, 0, 24, 27, 34, 38, 40, 41, 44, 45, 47, 48, 64, 64, 66, 73, 78, 79, 83, 87, 88, 90, 95, 96, 107, 109, 110, 123, 125], "ζ = 1/2*": [11, 17, 21, 26, 29, 32, 33, 35, 36, 38, 45, 50, 56, 58, 65, 68, 72, 76, 78, 82, 83, 86, 96, 96, 98, 108, 109, 112, 123, 125], "ζ = 1": [14, 21, 27, 29, 30, 30, 32, 33, 34, 37, 47, 52, 52, 55, 64, 69, 72, 73, 80, 82, 82, 84, 97, 98, 99, 106, 108, 115, 123, 124]}, "(0, 0, ζ)": {"ζ = 0": [0, 0, 0, 26, 27, 34, 38, 40, 42, 43, 44, 47, 48, 64, 66, 73, 74, 78, 79, 79, 83, 88, 90, 95, 96, 107, 108, 110, 111, 141], "ζ = 1/4*": [7, 9, 18, 22, 23, 35, 38, 38, 39, 44, 46, 47, 54, 66, 67, 71, 73, 79, 79, 79, 83, 87, 90, 94, 96, 96, 109, 110, 123, 139], "ζ = 1/2": [15, 15, 17, 17, 31, 31, 37, 37, 40, 40, 46, 46, 66, 66, 69, 69, 74, 74, 80, 80, 81, 81, 90, 90, 96, 96, 109, 109, 132, 132]}}, "density_of_states": {"bin_width_cm-1": 10, "percent_of_modes": [0, 2, 7, 14, 13, 8, 5, 14, 11, 6, 8, 6, 4, 0]}, "mean_frequency_cm-1": 67, "mean_frequency_by_element_cm-1": {"Rb": 64, "Eu": 80, "I": 64}, "debye_temperature_of_the_mean_frequency_K": 129, "widest_gap_cm-1": 0, "zero_point_energy_meV_per_atom": 12.5, "vibrational_free_energy_meV_per_atom": {"50 K": 9, "100 K": -3, "200 K": -43, "298 K": -95, "600 K": -301, "1000 K": -633}, "vibrational_entropy_J_per_K_mol_atoms": {"50 K": 15.3, "100 K": 29.8, "200 K": 46.2, "298 K": 56.0, "600 K": 73.4, "1000 K": 86.1}, "isochoric_heat_capacity_J_per_K_mol_atoms": {"50 K": 18.1, "100 K": 22.8, "200 K": 24.4, "298 K": 24.7, "600 K": 24.9, "1000 K": 24.9}, "isochoric_specific_heat_at_298_K_J_per_g_K": 0.2, "mean_on_site_force_constant_N_per_m": {"Rb": 23, "Eu": 68, "I": 37}, "rms_displacement_along_one_axis_at_298_K_Å": {"Rb": 0.194, "Eu": 0.15, "I": 0.176}, "rms_displacement_along_one_axis_at_0_K_Å": {"Rb": 0.06, "Eu": 0.044, "I": 0.052}, "rms_displacement_by_axis_at_298_K_Å": {"Rb": {"a": 0.168, "b": 0.211, "c": 0.202}, "Eu": {"a": 0.137, "b": 0.16, "c": 0.152}, "I": {"a": 0.169, "b": 0.179, "c": 0.18}}}, "structure": {"cell": {"a": 4.7, "b": 15.343, "c": 12.032}, "sites": [["Rb", "4c", 0, 0.2507, 0.25], ["Eu", "4a", 0, 0, 0], ["I", "4c", 0, 0.9303, 0.25], ["I", "8f", 0, 0.3603, 0.5551]], "relaxed_in": "r²SCAN+rVV10", "starting_structure": "a calculated one, made by putting other elements into a structure from the Materials Project or the Crystallography Open Database and relaxing it with the learned potential PET-OMat"}, "ground_state": {"method": "r²SCAN+rVV10", "program": "dft", "energy_above_hull_meV_per_atom": 0, "magnetic_order": "ferromagnetic", "kind_of_order_is_decided_in_this_method": false}, "notes_on_the_results": {"notes": ["The zone's boundary is listed only where a wave doubles the cell. The softest mode there has 56% of its kinetic energy on I, 32% on Eu and 12% on Rb, and moves the atoms mostly along c. Eu moves furthest.", "The spectrum has no gap wider than 6 cm⁻¹.", "The forces are those of its calculated ferromagnetic order at 0 K.", "The remaining notes are on the crystal's structure and ground state.", "The magnetic order is undecided, since the lowest states are too close to rank with confidence.", "The gap depends on the order: in r²SCAN+rVV10 and on the same k-points, another state, with opposed spins and no net moment, has a gap that is 0.12 eV wider."]}, "run_times": {"this_property": ["r²SCAN+rVV10 single point, 48 runs (spin-polarised): from 22 s (10 atoms, 64 k-points) to 3.1 min (20 atoms, 32 k-points) on 16 vCPUs, summing to 68 min.", "PBEsol+U single point (10 atoms, 24 k-points, spin-polarised): 23 s on 4 vCPUs (Intel Xeon).", "PBEsol+U relaxation (10 atoms, 24 k-points, spin-polarised, 5 steps): 52 s on 4 vCPUs (Intel Xeon).", "PBEsol+U relaxation (10 atoms, 96 k-points, spin-polarised, 2 steps): 20 s on 16 vCPUs (Intel Xeon).", "PBEsol+U single point with band energies (10 atoms, 96 k-points, bands at 49 k-points, spin-polarised): 23 s on 16 vCPUs (Intel Xeon).", "PBEsol+U single point with band energies (10 atoms, 96 k-points, bands at 8 k-points, spin-polarised): 58 s on 4 vCPUs (Intel Xeon).", "PBEsol+U DFPT permittivity and Born charges with their ground state (10 atoms, 24 k-points, further k-points of its own for the field's response, spin-polarised): 25 s on 16 vCPUs (AMD EPYC).", "phonopy, phonon spectrum and thermal properties from given force constants (10 atoms): 2 s on 4 vCPUs (AMD EPYC).", "phonopy, phonon density of states from given force constants (10 atoms): 1 s on 4 vCPUs (AMD EPYC).", "phonopy, phonon dispersion from given force constants (10 atoms): 2 s on 4 vCPUs (AMD EPYC).", "Together these used 19 vCPU-hours."]}}